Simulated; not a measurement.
{"formula": "C18H14N2S4", "space_group": "P2_1/c", "property": "Bader charges", "method": {"name": "r²SCAN+rVV10, with Bader's analysis of the density", "program": "our DFT code", "known_error": "In our tests on over 100 crystals, our DFT code's and VASP's mean charges of an element differed by 0.01 e in the median, and by about 0.3 e at most, in perchlorates, where our DFT code's match a calculation with all the electrons."}, "notes": ["Sites are numbered by element in the order of the structure's list, and are given only where an element's atoms differ by 0.05 e or more.", "A Bader charge is not an oxidation state: in a salt it's usually smaller, and in an alloy it also counts how the atoms share the space.", "Our own script averages the atoms' charges, and gives any maximum of the density on a bond between two like atoms of a non-metal or metalloid to those atoms.", "The remaining notes are on the crystal's structure and ground state.", "In a crystal of molecules, the gap in r²SCAN+rVV10 was typically 35 to 45% narrower than by G₀W₀ in our tests."], "values": {"mean_charges_e": {"C": 0.06, "H": 0.05, "N": -1.34, "S": 0.25}, "charges_of_unlike_sites_e": {"C1": 0.48, "C2": -0.16, "C3": 0.43, "C4": 0.02, "C5": 0.38, "C6": -0.18, "C7": -0.02, "C8": -0.21, "C9": -0.25, "H1": 0.08, "H2": 0.02, "H3": 0.05, "H4": 0.01, "H5": 0.05, "H6": 0.02, "H7": 0.11}, "mean_basin_volumes_Å3": {"C": 10.1, "H": 6.7, "N": 10.8, "S": 26.7}}, "structure": {"cell": {"a": 8.457, "b": 12.661, "c": 7.951, "beta": 103.66}, "sites": [["C", "4e", 0.0236, 0.0532, 0.2125], ["C", "4e", 0.0561, 0.515, 0.4521], ["C", "4e", 0.1207, 0.1223, 0.472], ["C", "4e", 0.1605, 0.1655, 0.6404], ["C", "4e", 0.1849, 0.6178, 0.1322], ["C", "4e", 0.1944, 0.0506, 0.2416], ["C", "4e", 0.2455, 0.7232, 0.2131], ["C", "4e", 0.2558, 0.0945, 0.4069], ["C", "4e", 0.3257, 0.1694, 0.7026], ["H", "4e", 0.0753, 0.1918, 0.7141], ["H", "4e", 0.1658, 0.7123, 0.6534], ["H", "4e", 0.1851, 0.6157, -0.0051], ["H", "4e", 0.2524, 0.7227, 0.352], ["H", "4e", 0.2631, 0.5531, 0.194], ["H", "4e", 0.3671, 0.7389, 0.1948], ["H", "4e", 0.3911, 0.1976, 0.8277], ["N", "4e", 0.0204, 0.5953, 0.1462], ["S", "4e", 0.2579, 0.0038, 0.0633], ["S", "4e", 0.4333, 0.1206, 0.5584]], "relaxed_in": "r²SCAN+rVV10", "starting_structure": "a measured one from the Crystallography Open Database"}, "ground_state": {"method": "r²SCAN+rVV10", "program": "our DFT code", "energy_above_hull_meV_per_atom": 225, "magnetic_order": "none"}, "notes_on_the_results": {"notes": ["The basins leave out 2% of the cell, where the density is under 0.001 electrons per bohr³."]}, "run_times": {"this_property": ["Our DFT code, r²SCAN+rVV10 single point with Bader charges (76 atoms, 48 k-points): 25 s on 16 vCPUs (AMD EPYC)."]}}